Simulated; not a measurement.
{"formula": "BiCuSnSe3", "space_group": "P2_1/m", "property": "spin–orbit splittings at the band edges", "method": {"name": "r²SCAN with spin–orbit coupling", "program": "dft", "known_error": "In our tests on 11 semiconductors with no atom heavier than tellurium, r²SCAN's split-off energies were typically 5% under the measured ones (in Carrier and Wei, arXiv:cond-mat/0403409), while its gaps are usually too narrow, and its spin splittings have had only one test against measurement (Sakano et al., arXiv:1205.3005)."}, "notes": ["The bands, and so the gap, were made self-consistent with spin–orbit coupling, with no atom moved.", "The crystal has an inversion, which with time reversal keeps every level twofold, so no band's spins are split.", "Coordinates of k are in the reciprocal axes of the conventional cell.", "The remaining notes are on the crystal's structure and ground state.", "The ground state's two gaps alone don't show whether spin–orbit coupling has inverted the bands.", "r²SCAN+rVV10 puts Cu's and Ag's filled d levels too high, so such a compound's gap is typically 0.6 to 1.1 eV too narrow, and can close.", "With spin–orbit coupling a gap in r²SCAN+rVV10 is usually too narrow, unless the bands are inverted, so it needn't be nearer the real one than the gap without."], "caution": "Some of these results are doubtful; see the notes after them.", "values": {"r²SCAN_gap_without_the_coupling_eV": 0.75, "r²SCAN_gap_with_the_coupling_eV": 0.38, "valence_top_at": "near k = (0.07, 0.06, −0.16)", "conduction_bottom_at": "near k = (0, 0.44, 0.41)", "valence_spin_splitting_meV": 0, "valence_spin_splitting_coefficient_α_eV_Å": 0, "conduction_spin_splitting_meV": 0, "conduction_spin_splitting_coefficient_α_eV_Å": 0}, "structure": {"cell": {"a": 8.346, "b": 4.06, "c": 9.086, "beta": 100.94}, "sites": [["Bi", "2e", 0.1676, 0.25, 0.1506], ["Cu", "2e", 0.57, 0.25, 0.5718], ["Sn", "2e", 0.6737, 0.25, 0.2706], ["Se", "2e", 0.0812, 0.25, 0.8291], ["Se", "2e", 0.2675, 0.25, 0.4839], ["Se", "2e", 0.5828, 0.25, 0.851]], "relaxed_in": "r²SCAN+rVV10", "starting_structure": "a calculated one from the Alexandria database"}, "ground_state": {"method": "r²SCAN+rVV10", "program": "dft", "energy_above_hull_meV_per_atom": 68, "magnetic_order": "none"}, "notes_on_the_results": {"notes": ["In so narrow a gap the coupling may have inverted the bands, which this calculation doesn't check.", "Without the coupling, neither edge is a threefold level that lies clear of the other bands, so no split-off energy is given."]}, "run_times": {"this_property": ["r²SCAN single point, 2 runs (12 atoms): 8 s (36 k-points) and 32 s (140 k-points) on 4 vCPUs (AMD EPYC).", "r²SCAN single point with band energies, 2 runs (12 atoms, 80 k-points): 14 s (bands at 90 k-points) and 20 s (bands at 148 k-points) on 16 vCPUs (AMD EPYC).", "r²SCAN single point with band energies, 2 runs (12 atoms, 80 k-points): 21 s (bands at 15 k-points) and 30 s (bands at 30 k-points) on 4 vCPUs (AMD EPYC).", "r²SCAN+SOC single point with band energies (12 atoms, 48 k-points, with a search for the band edges over many further k-points): 22 s on 16 vCPUs (AMD EPYC).", "Together these used 21 vCPU-minutes."]}}